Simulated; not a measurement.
{"formula": "Rb3MgH5", "space_group": "I4/mcm", "property": "Seebeck coefficient against doping and temperature", "of": {"carriers": "electrons"}, "method": {"name": "Boltzmann equation at a constant relaxation time, on HSE06's bands with spin–orbit coupling, as our own script fitted them to its levels and r²SCAN's", "program": "The DFT code and BoltzTraP2 26.3.1", "known_error": "In our only tests with gaps over 1 eV in r²SCAN, on three oxides and TiCoSb, whose gaps reach 2.2 eV, it fell short of all 14 measured coefficients, typically by a third."}, "notes": ["BoltzTraP2 interpolated the bands from 123 k-points that symmetry leaves distinct, and misses further points near the edges by about 3 meV.", "Each mass is that of one parabolic band with as many electrons and the same conductivity or Seebeck coefficient.", "The values without an axis are for grains of all orientations side by side.", "While one sign of carrier conducts, the coefficient depends on how the relaxation time changes with energy, and not on its length. The second set of values has scattering in proportion to the density of states, which in doped crystals missed measurements by more, nearly always falling short, and sometimes had the wrong sign.", "The highest power factor is sought among the dopings of 10¹⁷ to 10²¹ per cm³ that give the coefficient the carriers' own sign, and leave the Fermi level within 0.5 eV of the gap.", "Doping only moves the Fermi level in the static crystal's bands, which is crude at 10²¹ per cm³. Phonon drag and polarons are left out, and whether the crystal can be so doped or so heated isn't calculated.", "The remaining notes are on the crystal's structure and ground state.", "The gap in r²SCAN is typically 20 to 30% too narrow, by our tests."], "structure": {"cell": {"a": 7.885, "c": 12.296}, "sites": [["Rb", "4a", 0, 0, 0.25], ["Rb", "8h", 0.1794, 0.6794, 0], ["Mg", "4b", 0, 0.5, 0.25], ["H", "4c", 0, 0, 0], ["H", "16l", 0.1308, 0.6308, 0.3418]], "relaxed_in": "r²SCAN", "starting_structure": "a calculated one from the Materials Project"}, "values": {"net_doping_per_cm3": [1e+18, 1e+19, 1e+20, 1e+21], "seebeck_coefficient_microvolt_per_K": {"300 K": [-573, -376, -190, -58], "600 K": [-666, -468, -274, -104], "900 K": [-717, -519, -322, -140]}, "seebeck_coefficient_with_scattering_by_density_of_states_microvolt_per_K": {"300 K": [-508, -313, -142, -39], "600 K": [-618, -420, -231, -72], "900 K": [-671, -473, -278, -99]}, "seebeck_coefficient_by_axis_microvolt_per_K": {"a": {"300 K": [-565, -368, -184, -64], "600 K": [-667, -469, -276, -114], "900 K": [-725, -527, -331, -152]}, "c": {"300 K": [-581, -384, -198, -51], "600 K": [-666, -467, -272, -92], "900 K": [-708, -510, -312, -124]}}, "conductivity_over_relaxation_time_1e18_per_ohm_m_s": {"300 K": [0.037, 0.37, 3.5, 31], "600 K": [0.033, 0.33, 3.2, 31], "900 K": [0.031, 0.31, 3.1, 29]}, "conductivity_over_relaxation_time_by_axis_1e18_per_ohm_m_s": {"a": {"300 K": [0.03, 0.3, 2.8, 24], "600 K": [0.026, 0.26, 2.5, 25], "900 K": [0.025, 0.25, 2.5, 25]}, "c": {"300 K": [0.051, 0.51, 4.9, 45], "600 K": [0.047, 0.47, 4.7, 42], "900 K": [0.044, 0.43, 4.3, 39]}}, "fermi_level_above_the_conduction_band_bottom_eV": {"300 K": [-0.11, -0.05, 0.02, 0.18], "600 K": [-0.27, -0.15, -0.03, 0.17], "900 K": [-0.46, -0.28, -0.1, 0.15]}, "conductivity_mass_in_electron_masses": {"300 K": [0.76, 0.77, 0.81, 0.9], "600 K": [0.85, 0.85, 0.87, 0.92], "900 K": [0.9, 0.9, 0.91, 0.96]}, "seebeck_mass_in_electron_masses": {"300 K": [1.8, 1.9, 1.9, 2.0], "600 K": [1.9, 1.9, 1.9, 1.9], "900 K": [1.9, 1.9, 1.9, 1.8]}, "highest_power_factor_over_relaxation_time_1e10_W_per_m_K2_s": {"300 K": 13, "600 K": 35, "900 K": 58}, "doping_at_that_power_factor_per_cm3": {"300 K": 2e+20, "600 K": 6e+20, "900 K": 8e+20}, "seebeck_coefficient_at_that_power_factor_microvolt_per_K": {"300 K": -142, "600 K": -142, "900 K": -154}, "gap_of_these_bands_eV": 4.04}, "ground_state": {"method": "r²SCAN", "program": "dft", "energy_above_hull_meV_per_atom": 15, "magnetic_order": "none"}, "notes_on_the_results": {"notes": ["The bands are r²SCAN's, corrected by a fit to HSE06's own levels at 37 k-points. Near the edges the fit misses a point that is left out of it by about 3 meV, on average.", "The bands have a gap of 4.04 eV, against a gap of 3.46 eV in r²SCAN with spin–orbit coupling.", "Within 0.3 eV of their bottom, the conduction bands have minima at a point near k = (0.3, 0, 0) (4 valleys), at Γ (one valley, shared by 2 bands, 0.06 eV higher) and at a point near k = (0.12, 0, 0.02) (4 valleys, 0.14 eV higher). Here k is in the reciprocal axes of the conventional cell. Valleys with a barrier of under 15 meV between them count as one."]}, "run_times": {"this_property": ["r²SCAN+SOC single point with band energies, 5 runs (18 atoms, 3×3×3 k-mesh): from 6 s (bands at 5 k-points) to 24 s (bands at 71 k-points) on 16 vCPUs (AMD EPYC), summing to 69 s.", "Gaussian-process model of a hybrid's correction to the bands, 3 runs: 1 to 2 s each on 4 vCPUs (AMD EPYC), summing to 4 s.", "HSE06+SOC single point with band energies, 2 runs (18 atoms, 16 k-points, light settings): 1.8 min (bands at 14 k-points) and 2.0 min (bands at 18 k-points) on 16 vCPUs (AMD EPYC).", "BoltzTraP2, band interpolation and Boltzmann transport (18 atoms, 7 bands, 123 irreducible k-points): 3 s on 4 vCPUs (AMD EPYC).", "BoltzTraP2, band interpolation and search for valleys (18 atoms, 7 bands, 123 irreducible k-points): 2 s on 4 vCPUs (AMD EPYC).", "Together these used 80 vCPU-minutes."]}}